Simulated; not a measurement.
{"formula": "Mg2Ga2S5", "space_group": "P-3m1", "property": "Seebeck coefficient against doping and temperature", "of": {"carriers": "holes"}, "method": {"name": "Boltzmann equation at a constant relaxation time, on HSE06's bands with spin–orbit coupling, as our own script fitted them to its levels and r²SCAN's", "program": "The DFT code and BoltzTraP2 26.3.1", "known_error": "In our only tests with gaps over 1 eV in r²SCAN, on three oxides and TiCoSb, whose gaps reach 2.2 eV, it fell short of all 14 measured coefficients, typically by a third. Our checks add no k-points between the lines that a note describes, so a value can occasionally be off by several times what they show, above all where many bands cross near an edge, as in a supercell."}, "notes": ["Each mass is that of one parabolic band with as many holes and the same conductivity or Seebeck coefficient.", "While one sign of carrier conducts, the coefficient depends on how the relaxation time changes with energy, and not on its length. The second set of values has scattering in proportion to the density of states, which in doped crystals missed measurements by more, nearly always falling short, and sometimes had the wrong sign.", "The highest power factor is sought among the dopings of 10¹⁷ to 10²¹ per cm³ that give the coefficient the carriers' own sign, and leave the Fermi level within 0.5 eV of the gap.", "Doping only moves the Fermi level in the static crystal's bands, which is crude at 10²¹ per cm³. Phonon drag and polarons are left out, and whether the crystal can be so doped or so heated isn't calculated.", "The remaining notes are on the crystal's structure and ground state.", "The gap in r²SCAN+rVV10 is typically 20 to 30% too narrow, by our tests."], "caution": "Some of these results are doubtful; see the notes after them.", "values": {"net_doping_per_cm3": [1e+18, 1e+19, 1e+20, 1e+21], "seebeck_coefficient_microvolt_per_K": {"300 K": [615, 419, 241, 65], "600 K": [706, 508, 311, 110], "900 K": [743, 544, 346, 148]}, "seebeck_coefficient_with_scattering_by_density_of_states_microvolt_per_K": {"300 K": [552, 358, 197, 62], "600 K": [680, 482, 290, 92], "900 K": [714, 516, 318, 113]}, "seebeck_coefficient_by_axis_microvolt_per_K": {"a": {"300 K": [615, 419, 241, 65], "600 K": [706, 508, 311, 110], "900 K": [743, 544, 346, 147]}, "c": {"300 K": [null, null, null, null], "600 K": [null, null, null, null], "900 K": [null, null, null, null]}}, "conductivity_over_relaxation_time_1e18_per_ohm_m_s": {"300 K": [0.011, 0.11, 1.1, 15], "600 K": [0.013, 0.13, 1.3, 15], "900 K": [0.014, 0.14, 1.4, 15]}, "conductivity_over_relaxation_time_by_axis_1e18_per_ohm_m_s": {"a": {"300 K": [0.017, 0.16, 1.6, 23], "600 K": [0.019, 0.19, 1.9, 22], "900 K": [0.02, 0.2, 2.0, 22]}, "c": {"300 K": [null, null, null, null], "600 K": [null, null, null, null], "900 K": [null, null, null, null]}}, "fermi_level_below_the_valence_band_top_eV": {"300 K": [-0.12, -0.06, 0.01, 0.15], "600 K": [-0.29, -0.17, -0.04, 0.15], "900 K": [-0.48, -0.3, -0.11, 0.13]}, "conductivity_mass_in_electron_masses": {"300 K": [2.5, 2.6, 2.7, 1.9], "600 K": [2.3, 2.3, 2.2, 1.9], "900 K": [2.1, 2.1, 2.1, 1.9]}, "seebeck_mass_in_electron_masses": {"300 K": [2.6, 2.6, 2.9, 2.2], "600 K": [2.6, 2.6, 2.6, 2.0], "900 K": [2.3, 2.3, 2.3, 2.0]}, "highest_power_factor_over_relaxation_time_1e10_W_per_m_K2_s": {"300 K": 9.8, "600 K": 21, "900 K": 32}, "doping_at_that_power_factor_per_cm3": {"300 K": 5e+20, "600 K": 6e+20, "900 K": 9e+20}, "seebeck_coefficient_at_that_power_factor_microvolt_per_K": {"300 K": 131, "600 K": 161, "900 K": 160}, "gap_of_these_bands_eV": 2.33}, "structure": {"cell": {"a": 3.691, "c": 15.213}, "sites": [["Mg", "2d", "1/3", "2/3", 0.0993], ["Ga", "2d", "1/3", "2/3", 0.6693], ["S", "1a", 0, 0, 0], ["S", "2d", "1/3", "2/3", 0.3957], ["S", "2d", "1/3", "2/3", 0.8126]], "relaxed_in": "r²SCAN+rVV10", "starting_structure": "a calculated one from the Materials Project"}, "ground_state": {"method": "r²SCAN+rVV10", "program": "dft", "energy_above_hull_meV_per_atom": 8, "magnetic_order": "none"}, "notes_on_the_results": {"notes": ["The bands are r²SCAN's, corrected by a fit to HSE06's own levels at 41 k-points. Near the edges the fit misses a point that is left out of it by about 1 meV, on average.", "The bands have a gap of 2.33 eV, against a gap of 1.80 eV in r²SCAN with spin–orbit coupling.", "The sums count the calculated bands' states within 1.2 eV of the band edges, with BoltzTraP2's limit on the Fermi function's argument (fd._FD_XMAX) set to 60. For the second set, our script finds the mean squared velocity at each energy in bins of 0.005 meV, on up to eight randomly shifted k-meshes.", "BoltzTraP2 interpolated the bands from 177 k-points that symmetry leaves distinct, and misses further points near the edges by about 2 meV. The crystal's lattice planes lie up to 15.2 Å apart, so each k-point near a band edge was put on a line of 12 across the zone, at right angles to those planes. As a check, the sums were repeated with lines of half as many, and with a Fourier series that is smoother from one line to the next, each time with other random shifts. That changes the given tables of Seebeck coefficients and conductivities by 5% or less, with a coefficient's size taken as at least 86 μV/K and at most 500. Any that it changes by over 5%, or doesn't give, is null, as is an axis's coefficient wherever its conductivity is. So is any mass or power factor that rests on one, or itself changes by over 10%, or whose best doping isn't settled. The values along an axis are null wherever it conducts under 2% as well as the best, since the fit's errors of a few meV can exceed the bands' own dispersion along it.", "The values without an axis are for grains of all orientations side by side. It can conduct under 5% as well along c as it does at best, so the coefficient there is of little use."]}, "run_times": {"this_property": ["r²SCAN single point, 2 runs (9 atoms): 5 s (72 k-points) and 9 s (300 k-points) on 4 vCPUs (AMD EPYC).", "r²SCAN single point with band energies, 2 runs (9 atoms, 72 k-points): 6 s (bands at 4 k-points) and 10 s (bands at 73 k-points) on 4 vCPUs (AMD EPYC).", "r²SCAN+SOC single point with band energies, 3 runs (9 atoms, 72 k-points): from 11 s (bands at 36 k-points) to 13 s (bands at 47 k-points) on 16 vCPUs (Intel Xeon), summing to 36 s.", "r²SCAN+SOC single point with band energies, 3 runs (9 atoms, 72 k-points): from 11 s (bands at 5 k-points) to 20 s (bands at 9 k-points) on 4 vCPUs (Intel Xeon), summing to 49 s.", "Gaussian-process model of a hybrid's correction to the bands, 3 runs: 1 s each on 4 vCPUs (AMD EPYC), summing to 3 s.", "HSE06+SOC single point with band energies, 2 runs (9 atoms, 36 k-points, light settings): 44 s (bands at 15 k-points) and 46 s (bands at 19 k-points) on 16 vCPUs (AMD EPYC).", "r²SCAN+SOC single point with band energies (9 atoms, 72 k-points, bands at 102 k-points): 30 s on 16 vCPUs (Intel Xeon).", "BoltzTraP2, band interpolation and Boltzmann transport, 3 runs (9 atoms, 9 bands): from 18 s to 19 s (both of those: 177 irreducible k-points) on 4 vCPUs (AMD EPYC), summing to 56 s.", "Together these used 51 vCPU-minutes."]}}